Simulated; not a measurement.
{"formula": "C8H5BrN4", "space_group": "P2_1/c", "property": "Bader charges", "method": {"name": "r²SCAN+rVV10, with Bader's analysis of the density", "program": "our DFT code", "known_error": "In our tests on over 100 crystals, our DFT code's and VASP's mean charges of an element differed by 0.01 e in the median, and by about 0.3 e at most, in perchlorates, where our DFT code's match a calculation with all the electrons."}, "notes": ["Sites are numbered by element in the order of the structure's list, and are given only where an element's atoms differ by 0.05 e or more.", "A Bader charge is not an oxidation state: in a salt it's usually smaller, and in an alloy it also counts how the atoms share the space.", "Our own script averages the atoms' charges, and gives any maximum of the density on a bond between two like atoms of a non-metal or metalloid to those atoms.", "The remaining notes are on the crystal's structure and ground state.", "In a crystal of molecules, the gap in r²SCAN+rVV10 was typically 35 to 45% narrower than by G₀W₀ in our tests."], "values": {"mean_charges_e": {"C": 0.57, "H": 0.12, "N": -1.28, "Br": -0.02}, "charges_of_unlike_sites_e": {"C1": 0.62, "C2": -0.1, "C3": 1.15, "C4": 0.61, "C5": 0.57, "C6": -0.02, "C7": 1.16, "C8": 0.58}, "mean_basin_volumes_Å3": {"C": 8.5, "H": 5.9, "N": 15.2, "Br": 36.4}}, "structure": {"cell": {"a": 5.366, "b": 21.215, "c": 7.913, "beta": 119.38}, "sites": [["C", "4e", 0.0381, 0.1173, 0.2388], ["C", "4e", 0.0414, 0.6552, 0.1522], ["C", "4e", 0.2068, 0.5355, 0.2257], ["C", "4e", 0.2052, 0.6283, 0.0795], ["C", "4e", 0.2293, 0.0693, 0.8792], ["C", "4e", 0.3053, 0.0302, 0.77], ["C", "4e", 0.4816, 0.1496, 0.8464], ["C", "4e", 0.482, 0.0568, 0.7059], ["H", "4e", 0.0974, 0.0517, 0.9379], ["H", "4e", 0.167, 0.1356, 0.1783], ["H", "4e", 0.2689, 0.6543, -0.0116], ["H", "4e", 0.445, 0.5294, 0.8771], ["H", "4e", 0.4482, 0.6983, 0.6236], ["N", "4e", 0.044, 0.5574, 0.2978], ["N", "4e", 0.288, 0.5684, 0.1166], ["N", "4e", 0.3169, 0.129, 0.9178], ["N", "4e", 0.4306, 0.6165, 0.7574], ["Br", "4e", 0.0706, 0.2404, 0.395]], "relaxed_in": "r²SCAN+rVV10", "starting_structure": "a measured one from the Crystallography Open Database"}, "ground_state": {"method": "r²SCAN+rVV10", "program": "our DFT code", "energy_above_hull_meV_per_atom": 327, "magnetic_order": "none"}, "notes_on_the_results": {"notes": ["The remaining notes are on the crystal's structure and ground state.", "Its volume ends 5% smaller than in the measured structure from which it began. The calculation leaves out thermal and zero-point expansion."]}, "run_times": {"this_property": ["Our DFT code, r²SCAN+rVV10 single point with Bader charges (72 atoms, 48 k-points): 24 s on 16 vCPUs (AMD EPYC)."]}}